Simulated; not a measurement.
{"formula": "Sr2CaWO6", "space_group": "P2_1/c", "property": "Seebeck coefficient against doping and temperature", "of": {"carriers": "holes"}, "method": {"name": "Boltzmann equation at a constant relaxation time, on r²SCAN's bands with spin–orbit coupling", "program": "The DFT code and BoltzTraP2 26.3.1", "known_error": "In our only tests with gaps over 1 eV in r²SCAN, on three oxides and TiCoSb, whose gaps reach 2.2 eV, it fell short of all 14 measured coefficients, typically by a third. Our checks add no k-points between the lines that a note describes, so a value can occasionally be off by several times what they show, above all where many bands cross near an edge, as in a supercell."}, "notes": ["Each mass is that of one parabolic band with as many holes and the same conductivity or Seebeck coefficient.", "The values without an axis are for grains of all orientations side by side. In so low a symmetry the axes are the conductivity's principal ones, which are found anew at each doping and temperature.", "While one sign of carrier conducts, the coefficient depends on how the relaxation time changes with energy, and not on its length. The second set of values has scattering in proportion to the density of states, which in doped crystals missed measurements by more, nearly always falling short, and sometimes had the wrong sign.", "Doping only moves the Fermi level in the static crystal's bands, which is crude at 10²¹ per cm³. Phonon drag and polarons are left out, and whether the crystal can be so doped or so heated isn't calculated.", "The remaining notes are on the crystal's structure and ground state.", "In a wide-gap oxide of Ti, V, Nb, Ta, Mo or W, the gap in r²SCAN is typically 0 to 15% below the measured edge of absorption, by our tests."], "caution": "Some of these results are doubtful; see the notes after them.", "structure": {"cell": {"a": 5.759, "b": 5.876, "c": 10.026, "beta": 125.22}, "sites": [["Sr", "4e", 0.2391, 0.0426, 0.7485], ["Ca", "2a", 0, 0, 0], ["W", "2d", 0.5, 0, 0.5], ["O", "4e", 0.1918, 0.1874, 0.4602], ["O", "4e", 0.2691, 0.7325, 0.4524], ["O", "4e", 0.3557, 0.0271, 0.2733]], "relaxed_in": "r²SCAN", "starting_structure": "a measured one from the Crystallography Open Database"}, "values": {"net_doping_per_cm3": [1e+18, 1e+19, 1e+20, 1e+21], "seebeck_coefficient_microvolt_per_K": {"300 K": [818, 620, 421, 222], "600 K": [868, 670, 472, 273], "900 K": [908, 710, 511, 314]}, "seebeck_coefficient_with_scattering_by_density_of_states_microvolt_per_K": {"300 K": [819, 621, 423, 232], "600 K": [880, 682, 483, 285], "900 K": [912, 714, 515, 317]}, "seebeck_coefficient_by_axis_microvolt_per_K": {"best conducting": {"300 K": [801, 603, 404, 206], "600 K": [851, 653, 454, 255], "900 K": [918, 720, 521, 323]}, "second": {"300 K": [837, 638, 440, 242], "600 K": [884, 685, 487, 288], "900 K": [891, 693, 494, 297]}, "third": {"300 K": [824, 625, 427, 224], "600 K": [874, 675, 477, 278], "900 K": [917, 719, 520, 323]}}, "conductivity_over_relaxation_time_1e18_per_ohm_m_s": {"300 K": [0.0024, 0.024, 0.24, 2.2], "600 K": [0.0017, 0.017, 0.17, 1.6], "900 K": [0.0014, 0.014, 0.14, 1.4]}, "conductivity_over_relaxation_time_by_axis_1e18_per_ohm_m_s": {"best conducting": {"300 K": [0.0032, 0.032, 0.31, 2.9], "600 K": [0.002, 0.02, 0.19, 1.8], "900 K": [0.0017, 0.017, 0.17, 1.6]}, "second": {"300 K": [0.0023, 0.023, 0.23, 2.2], "600 K": [0.0018, 0.018, 0.18, 1.8], "900 K": [0.0015, 0.015, 0.15, 1.5]}, "third": {"300 K": [0.0017, 0.017, 0.17, 1.6], "600 K": [0.0012, 0.012, 0.12, 1.2], "900 K": [0.0011, 0.011, 0.11, 1.1]}}, "fermi_level_below_the_valence_band_top_eV": {"300 K": [-0.2, -0.14, -0.08, -0.02], "600 K": [-0.44, -0.32, -0.2, -0.08], "900 K": [-0.69, -0.51, -0.33, -0.15]}, "conductivity_mass_in_electron_masses": {"300 K": [12, 12, 12, 13], "600 K": [17, 17, 17, 17], "900 K": [20, 20, 20, 20]}, "seebeck_mass_in_electron_masses": {"300 K": [12, 12, 12, 12], "600 K": [9.1, 9.1, 9.1, 8.8], "900 K": [8.3, 8.3, 8.3, 8.2]}, "highest_power_factor_over_relaxation_time_1e10_W_per_m_K2_s": {"300 K": 11, "600 K": 12, "900 K": 14}, "doping_at_that_power_factor_per_cm3": {"300 K": 1e+21, "600 K": 1e+21, "900 K": 1e+21}, "seebeck_coefficient_at_that_power_factor_microvolt_per_K": {"300 K": 222, "600 K": 273, "900 K": 314}, "gap_of_these_bands_eV": 3.55}, "ground_state": {"method": "r²SCAN", "program": "dft", "energy_above_hull_meV_per_atom": 0, "magnetic_order": "none"}, "notes_on_the_results": {"notes": ["The holes are so heavy that they may hop rather than move in bands, which the calculation assumes.", "The bands have a gap of 3.55 eV, against a gap of 3.59 eV without spin–orbit coupling.", "Within 0.3 eV of their top, the valence bands have maxima at the zone-boundary point k = (0, 0.5, 0.5) (one valley, shared by 2 bands), at a point near k = (0.31, 0, −0.45) (2 valleys, 0.10 eV lower), at the zone-boundary point k = (0.5, 0, −1) (one valley, 0.13 eV lower), at a point near k = (0.32, 0.05, −0.82) (2 valleys, 0.17 eV lower) and further off at other points. Here k is in the reciprocal axes of the conventional cell. Valleys with a barrier of under 15 meV between them count as one. Where two bands cross, the interpolation can make the crossing look like a valley.", "The sums count the calculated bands' states within 1.2 eV of the band edges, with BoltzTraP2's limit on the Fermi function's argument (fd._FD_XMAX) set to 60. For the second set, our script finds the mean squared velocity at each energy in bins of 0.005 meV, on up to eight randomly shifted k-meshes.", "BoltzTraP2 interpolated the bands from 538 k-points that symmetry leaves distinct, and misses further points near the edges by about 1 meV. The crystal's lattice planes lie up to 8.2 Å apart, so each k-point near a band edge was put on a line of 12 across the zone, at right angles to those planes. As a check, the sums were repeated with lines of half as many, and with a Fourier series that is smoother from one line to the next, each time with other random shifts. That changes the given tables of Seebeck coefficients and conductivities by 5% or less, with a coefficient's size taken as at least 86 μV/K and at most 500.", "The highest power factor is sought among the dopings of 10¹⁷ to 10²¹ per cm³ that give the coefficient the carriers' own sign, and leave the Fermi level within 0.5 eV of the gap. At 300, 600 and 900 K it is still rising at one of those limits."]}, "run_times": {"this_property": ["r²SCAN+SOC single point with band energies, 2 runs (20 atoms, 36 k-points): 28 s (bands at 48 k-points) and 68 s (bands at 155 k-points) on 16 vCPUs (AMD EPYC).", "r²SCAN+SOC single point with band energies, 2 runs (20 atoms, 36 k-points): 2.0 min (bands at 190 k-points) and 2.1 min (bands at 191 k-points) on 16 vCPUs (Intel Xeon).", "BoltzTraP2, band interpolation and Boltzmann transport, 3 runs (20 atoms, 23 bands): from 34 s (274 irreducible k-points) to 36 s (538 irreducible k-points) on 4 vCPUs (AMD EPYC), summing to 1.8 min.", "BoltzTraP2, band interpolation and search for valleys (20 atoms, 23 bands, 163 irreducible k-points): 2 s on 4 vCPUs (Intel Xeon).", "Together these used 98 vCPU-minutes."]}}